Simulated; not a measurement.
{"formula": "MgMnGa2O6", "space_group": "R3", "property": "band gap and magnetic moments under pressure", "method": {"name": "r²SCAN+U (U = 1.7 eV on Mn), from cells of slightly less and more volume with the shape and atoms relaxed, at 0 K", "program": "dft", "known_error": "In our tests of r²SCAN on nine mostly stiff crystals without moments, the gap's dE/d ln V was on average 1.0 eV from the measured one and its dE/dP 7 meV per GPa, though a soft crystal's error per GPa can be many times that, and those tests say nothing of a magnet's slopes."}, "notes": ["The remaining notes are on the crystal's structure and ground state.", "In our tests on oxides, the gap in r²SCAN with a U missed measured ones by 0.5 eV on average, and was about as often too wide as too narrow.", "r²SCAN+U can choose the wrong magnetic order, or give one to a crystal that really has none."], "structure": {"cell": {"a": 4.978, "c": 13.484}, "sites": [["Mg", "3a", 0, 0, 0], ["Mn", "3a", 0, 0, 0.4882], ["Ga", "3a", 0, 0, 0.2841], ["Ga", "3a", 0, 0, 0.7919], ["O", "9b", 0.0125, 0.7137, 0.3967], ["O", "9b", 0.0241, 0.3459, 0.5581]], "relaxed_in": "r²SCAN+U (U = 1.7 eV on Mn)", "starting_structure": "a calculated one from the Alexandria database"}, "values": {"gap_slope_with_pressure_meV_per_GPa": 21.8, "gap_slope_with_log_volume_eV": -4.47, "least_direct_gap_slope_with_log_volume_eV": -4.71, "log_moment_slope_with_log_volume": 0.45, "hydrostatic_bulk_modulus_GPa": 205}, "ground_state": {"method": "r²SCAN+U", "program": "dft", "energy_above_hull_meV_per_atom": 26, "band_gap_eV": 2.92, "magnetic_order": "antiferromagnetic"}, "notes_on_the_results": {"notes": ["With 2% less and more volume (steps of 0.02 in ln V), and the shape and atoms relaxed, in the same magnetic order, the pressure changes by +4.30 and −3.92 GPa, which is a bulk modulus of 205 GPa. Each 1% of volume changes a by 0.30% and c by 0.39%.", "The r²SCAN+U gap changes by +90 meV when squeezed and by −89 meV when stretched, so dE/d ln V is −4.47 eV and dE/dP is 21.8 meV per GPa.", "The least direct gap changes by +95 meV when squeezed and by −94 meV when stretched, so its dE/d ln V is −4.71 eV and its dE/dP is 22.9 meV per GPa.", "The integral of the spin density's size, which is 0.35 μB per atom, changes by −0.88% when squeezed and by +0.93% when stretched, so d ln m/d ln V is 0.45."]}, "run_times": {"this_property": ["r²SCAN+U relaxation in a fixed cell, 9 runs (20 atoms, 224 k-points, spin-polarised): from 69 s (2 steps) to 2.7 min (5 steps) on 16 vCPUs (AMD EPYC), summing to 17 min.", "r²SCAN+U single point with band energies, 3 runs (20 atoms, 224 k-points, bands at 93 k-points, spin-polarised): 41 to 51 s each on 16 vCPUs (AMD EPYC), summing to 2.2 min.", "Together these used 5.1 vCPU-hours."]}}